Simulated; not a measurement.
{"formula": "Cr2Ni6Pd", "space_group": "C2/m", "property": "relaxed structure and formation energy", "method": {"name": "r²SCAN", "program": "dft", "known_error": "On magnetic metals in our tests, it missed measured formation enthalpies by 0.08 eV per atom and volumes by 2% on average. Its competing phases and elements may have used any of our builds. Put on one zero, their energies agreed within 0.13 meV per atom in nine of ten, but about one magnetic run in fifty ended in another state."}, "notes": ["A learned potential took the relaxation's first steps, and DFT finished it. No distortion of lower symmetry was looked for, except any that an order of spins or orbitals brings, so the crystal may be unstable against one.", "The hull is built from a list of measured and predicted phases of these elements, in the same method. Most of those were relaxed by a learned potential and then loosely by DFT, which in a few left the potential's cell as it was.", "In our tests the cohesive energies of 22 transition metals missed by 0.4 eV per atom on average, and a compound carries its elements' errors in proportion.", "The states at the Fermi level are averaged over about 0.1 eV.", "A label such as Ni1 counts that element's sites, in the structure's order.", "Our list of phases has no other structure of this formula, so none was compared.", "r²SCAN puts the magnetic metals Cr, Fe and Co too low in energy beside many of their compounds, so one that has been made can seem unstable, most of all where that element is among its competing phases. In our tests, the formation energies of CoSb, Co₂P, Zr₂Co, HfCo₂, FeGe, FeSi and Cr₃Si lay about 0.1 to 0.2 eV per atom above measured ones, but those of Pt's alloys with Cr or Fe (CrPt₃, FePt, FePt₃ and Fe₃Pt) lay about as far below.", "r²SCAN can give a metal moments that are too large, or that the real one lacks, and can choose the wrong order."], "structure": {"cell": {"a": 8.053, "b": 3.562, "c": 7.608, "beta": 108.91}, "sites": [["Cr", "4i", 0.323, 0, 0.7667], ["Ni", "4i", 0.0031, 0, 0.3412], ["Ni", "4i", 0.3366, 0, 0.4485], ["Ni", "4i", 0.3352, 0, 0.1189], ["Pd", "2a", 0, 0, 0]], "relaxed_in": "r²SCAN", "before_relaxation": {"source": "a calculated one from the Alexandria database", "space_group": "C2/m", "cell": {"a": 8.082, "b": 3.548, "c": 7.651, "beta": 108.72}, "sites": [["Cr", "4i", 0.3218, 0, 0.7637], ["Ni", "4i", 0.0024, 0, 0.3372], ["Ni", "4i", 0.3325, 0, 0.4466], ["Ni", "4i", 0.3338, 0, 0.1191], ["Pd", "2a", 0, 0, 0]]}}, "values": {"formation_energy_eV_per_atom": 0.041, "energy_above_hull_meV_per_atom": 75, "cohesive_energy_eV_per_atom": 4.29, "band_gap_eV": 0.0, "states_at_fermi_level_per_eV_per_atom": 1.09, "unenhanced_sommerfeld_coefficient_mJ_per_K2_per_mol_of_atoms": 2.57, "density_g_per_cm3": 9.05, "volume_Å3_per_atom": 11.47, "magnetic_order": "antiferromagnetic", "kind_of_order_is_decided_in_this_method": true, "net_moment_μB_per_formula_unit": 0.0, "dimensions_of_bonding": 3, "is_polar": false, "nearest_neighbours_Å": {"Ni–Ni": 2.43, "Cr–Ni": 2.46, "Ni–Pd": 2.55}, "neighbours": {"Cr": "10 Ni at 2.46 to 2.65 Å and 2 Pd at 2.59 Å [cuboctahedron]", "Ni1": "8 Ni at 2.43 to 2.54 Å, 3 Cr (1 at 2.49 and 2 at 2.56 Å) and 1 Pd at 2.59 Å [cuboctahedron]", "Ni2": "3 Cr (1 at 2.46 and 2 at 2.48 Å) and 9 Ni at 2.46 to 2.54 Å [cuboctahedron]", "Ni3": "5 Ni (1 at 2.50, 2 at 2.53 and 2 at 2.59 Å), 4 Cr (2 at 2.50, 1 at 2.60 and 1 at 2.65 Å) and 3 Pd (1 at 2.55 and 2 at 2.56 Å) [cuboctahedron]", "Pd": "8 Ni (2 at 2.55, 4 at 2.56 and 2 at 2.59 Å) and 4 Cr at 2.59 Å [cuboctahedron]"}, "shortest_distances_of_other_pairs_Å": {"Cr–Cr": 3.56, "Pd–Pd": 3.56}, "lowest_mixture_of_other_formulas": [{"formula": "Ni", "share_of_atoms": 0.667}, {"formula": "CrPd", "space_group": "P4/mmm", "share_of_atoms": 0.222, "formation_energy_eV_per_atom": -0.149, "structure_is_by_analogy": true}, {"formula": "Cr", "share_of_atoms": 0.111}], "energy_above_that_mixture_meV_per_atom": 75}, "notes_on_the_results": {"notes": ["The formation energy is relative to antiferromagnetic bcc Cr, ferromagnetic fcc Ni and fcc Pd (ferromagnetic in r²SCAN, unlike the real metal; the moments lower that metal by about 10 meV per Pd atom)."]}, "run_times": {"relaxation_and_ground_state": ["The learned potential PET-OMat, first guess at the structure, which DFT may not use (9 atoms): 8 s on 4 vCPUs (Intel Xeon).", "r²SCAN single point (9 atoms, 98 k-points, spin-polarised): 3.9 min on 4 vCPUs (Intel Xeon).", "r²SCAN single point (9 atoms, 320 k-points, spin-polarised, light settings): 2.6 min on 16 vCPUs (AMD EPYC).", "r²SCAN relaxation, 2 runs (spin-polarised): 32 s (9 atoms, 384 k-points, 7 steps) and 37 s (18 atoms, 192 k-points, 6 steps) on 16 vCPUs (AMD EPYC).", "r²SCAN single point, 3 runs (9 atoms, 320 k-points, light settings): from 14 s to 39 s (spin-polarised) on 4 vCPUs, summing to 78 s.", "r²SCAN single point, 14 runs (spin-polarised): from 10 s (9 atoms, 400 k-points, light settings) to 44 s (18 atoms, 432 k-points) on 16 vCPUs (AMD EPYC), summing to 5.5 min.", "r²SCAN single point, with its SCF unconverged (9 atoms, 320 k-points, spin-polarised, light settings): 4.3 min on 4 vCPUs (Intel Xeon).", "r²SCAN single point with band energies, 2 runs (18 atoms, 432 k-points, spin-polarised): 75 s (bands at 161 k-points) and 76 s (bands at 160 k-points) on 16 vCPUs (AMD EPYC).", "Together these used 3.8 vCPU-hours."]}}